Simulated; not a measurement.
{"formula": "C22H16N6O10Zn", "space_group": "P-1", "property": "Bader charges", "method": {"name": "r²SCAN+rVV10, with Bader's analysis of the density", "program": "our DFT code", "known_error": "In our tests on over 100 crystals, our DFT code's and VASP's mean charges of an element differed by 0.01 e in the median, and by about 0.3 e at most, in perchlorates, where our DFT code's match a calculation with all the electrons."}, "notes": ["Sites are numbered by element in the order of the structure's list, and are given only where an element's atoms differ by 0.05 e or more.", "A Bader charge is not an oxidation state: in a salt it's usually smaller, and in an alloy it also counts how the atoms share the space.", "Our own script averages the atoms' charges, and gives any maximum of the density on a bond between two like atoms of a non-metal or metalloid to those atoms.", "The remaining notes are on the crystal's structure and ground state.", "In a crystal of molecules, the gap in r²SCAN+rVV10 was typically 35 to 45% narrower than by G₀W₀ in our tests."], "structure": {"cell": {"a": 6.804, "b": 7.874, "c": 10.198, "alpha": 96.14, "beta": 91.23, "gamma": 94.56}, "sites": [["Zn", "1a", 0, 0, 0], ["C", "2i", 0.0255, 0.8266, 0.2303], ["C", "2i", 0.0261, 0.7241, 0.3333], ["C", "2i", 0.0663, 0.4393, 0.6879], ["C", "2i", 0.1337, 0.9911, 0.2713], ["C", "2i", 0.1433, 0.8234, 0.4471], ["C", "2i", 0.1431, 0.3773, 0.9102], ["C", "2i", 0.1524, 0.4891, 0.8132], ["C", "2i", 0.2072, 0.9926, 0.4001], ["C", "2i", 0.274, 0.254, 0.2484], ["C", "2i", 0.3226, 0.1355, 0.4557], ["C", "2i", 0.3551, 0.2682, 0.376], ["O", "2i", 0.1793, 0.7767, 0.5538], ["O", "2i", 0.2602, 0.9093, 0.9327], ["O", "2i", 0.4091, 0.6886, 0.0827], ["O", "2i", 0.4433, 0.6436, 0.2878], ["O", "2i", 0.4454, 0.1133, 0.7738], ["N", "2i", 0.0535, 0.2173, 0.8893], ["N", "2i", 0.1611, 0.1146, 0.1938], ["N", "2i", 0.4691, 0.7388, 0.1994], ["H", "2i", 0.0733, 0.5278, 0.6133], ["H", "2i", 0.2105, 0.4178, 1.0066], ["H", "2i", 0.2257, 0.6163, 0.8364], ["H", "2i", 0.3024, 0.3588, 0.189], ["H", "2i", 0.3381, 0.8447, 0.9895], ["H", "2i", 0.3476, 0.9864, 0.8856], ["H", "2i", 0.3851, 0.1449, 0.5553], ["H", "2i", 0.4456, 0.3839, 0.4115]], "relaxed_in": "r²SCAN+rVV10", "starting_structure": "a measured one from the Crystallography Open Database"}, "values": {"mean_charges_e": {"Zn": 1.37, "C": 0.3, "O": -0.83, "N": -0.6, "H": 0.25}, "charges_of_unlike_sites_e": {"C1": 0.58, "C2": -0.02, "C3": 0.0, "C4": 0.6, "C5": 1.09, "C6": 0.52, "C7": 0.0, "C8": -0.03, "C9": 0.52, "C10": 0.0, "C11": 0.01, "O1": -1.16, "O2": -1.27, "O3": -0.6, "O4": -0.55, "O5": -0.59, "N1": -1.34, "N2": -1.33, "N3": 0.87, "H1": 0.14, "H2": 0.11, "H3": 0.12, "H4": 0.11, "H5": 0.64, "H6": 0.65, "H7": 0.16, "H8": 0.1}, "mean_basin_volumes_Å3": {"Zn": 9.6, "C": 9.6, "O": 17.1, "N": 11.1, "H": 4.9}}, "ground_state": {"method": "r²SCAN+rVV10", "program": "our DFT code", "energy_above_hull_meV_per_atom": 372, "magnetic_order": "none"}, "notes_on_the_results": {"notes": ["The remaining notes are on the crystal's structure and ground state.", "Its volume ends 7% smaller than in the measured structure from which it began. The calculation leaves out thermal and zero-point expansion."]}, "run_times": {"this_property": ["Our DFT code, r²SCAN+rVV10 single point with Bader charges (55 atoms, 72 k-points): 24 s on 16 vCPUs (AMD EPYC)."]}}